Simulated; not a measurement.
{"formula": "BaMgCuAs2", "space_group": "I-4m2", "property": "relaxed structure and formation energy", "method": {"name": "r²SCAN", "program": "dft", "known_error": "On compounds other than oxides and halides in our tests, it missed measured formation enthalpies by 0.06 eV per atom and volumes by 1.6% on average. Its competing phases and elements may have used any of our builds. Put on one zero, their energies agreed within 0.13 meV per atom in nine of ten, but about one magnetic run in fifty ended in another state."}, "notes": ["A learned potential took the relaxation's first steps, and DFT finished it. No distortion of lower symmetry was looked for, except any that an order of spins or orbitals brings, so the crystal may be unstable against one.", "The hull is built from a list of measured and predicted phases of these elements, in the same method. Most of those were relaxed by a learned potential and then loosely by DFT, which in a few left the potential's cell as it was.", "In our tests the cohesive energies of 22 transition metals missed by 0.4 eV per atom on average, and a compound carries its elements' errors in proportion.", "The states at the Fermi level are averaged over about 0.1 eV.", "Our list of phases has no other structure of this formula, so none was compared."], "values": {"formation_energy_eV_per_atom": -0.814, "energy_above_hull_meV_per_atom": 75, "cohesive_energy_eV_per_atom": 3.49, "band_gap_eV": 0.0, "states_at_fermi_level_per_eV_per_atom": 0.47, "unenhanced_sommerfeld_coefficient_mJ_per_K2_per_mol_of_atoms": 1.12, "density_g_per_cm3": 5.4, "volume_Å3_per_atom": 23.05, "magnetic_order": "none", "dimensions_of_bonding": 3, "is_polar": false, "nearest_neighbours_Å": {"Cu–As": 2.58, "Mg–As": 2.58, "Ba–As": 3.46}, "neighbours": {"Ba": "8 As at 3.46 Å [BaAs₈ cube]", "Mg": "4 As at 2.58 Å and 4 Cu at 2.99 Å [MgAs₄ tetrahedron]", "Cu": "4 As at 2.58 Å and 4 Mg at 2.99 Å [CuAs₄ tetrahedron]", "As": "2 Mg at 2.58 Å, 2 Cu at 2.58 Å and 4 Ba at 3.46 Å"}, "shortest_distances_of_other_pairs_Å": {"Ba–Mg": 3.86, "Ba–Cu": 3.86}, "lowest_mixture_of_other_formulas": [{"formula": "BaMg2As2", "space_group": "P-3m1", "share_of_atoms": 0.5, "formation_energy_eV_per_atom": -1.154, "structure_is_from": "the Materials Project"}, {"formula": "Ba2Cu3As4", "space_group": "Ibam", "share_of_atoms": 0.45, "formation_energy_eV_per_atom": -0.692, "structure_is_by_analogy": true}, {"formula": "Cu", "share_of_atoms": 0.05}], "energy_above_that_mixture_meV_per_atom": 75}, "structure": {"cell": {"a": 4.225, "c": 12.915}, "sites": [["Ba", "2a", 0, 0, 0], ["Mg", "2c", 0, 0.5, 0.25], ["Cu", "2d", 0, 0.5, 0.75], ["As", "4e", 0, 0, 0.3641]], "relaxed_in": "r²SCAN", "before_relaxation": {"source": "a calculated one from the Alexandria database", "space_group": "I-4m2", "cell": {"a": 4.25, "c": 13.015}, "sites": [["Ba", "2a", 0, 0, 0], ["Mg", "2c", 0, 0.5, 0.25], ["Cu", "2d", 0, 0.5, 0.75], ["As", "4e", 0, 0, 0.3661]]}}, "notes_on_the_results": {"notes": ["Through its 8 As, Ba shares faces with 4 Ba, edges with 4 Ba, 4 Mg and 4 Cu, and corners with 8 Mg and 8 Cu. Through its 4 As, Mg shares edges with 4 Ba and 4 Cu, and corners with 8 Ba and 4 Mg (Mg–As–Mg 110°). Through its 4 As, Cu shares edges with 4 Ba and 4 Mg, and corners with 8 Ba and 4 Cu (Cu–As–Cu 110°).", "The formation energy is relative to bcc Ba, hcp Mg, fcc Cu and black As (not its usual form).", "No lower state came from starting with parallel or opposed spins."]}, "run_times": {"relaxation_and_ground_state": ["The learned potential PET-MAD, first guess at the structure, which DFT may not use (5 atoms): 13 s on 4 vCPUs (Intel Xeon).", "r²SCAN single point, 7 runs: from 8 s (5 atoms, 288 k-points, light settings) to 20 s (10 atoms, 144 k-points, spin-polarised, light settings) on 4 vCPUs (AMD EPYC), summing to 97 s.", "r²SCAN single point (10 atoms, 144 k-points, spin-polarised, light settings): 12 s on 16 vCPUs (AMD EPYC).", "r²SCAN relaxation (5 atoms, 400 k-points, 5 steps): 20 s on 4 vCPUs (AMD EPYC).", "r²SCAN single point with band energies (5 atoms, 400 k-points, bands at 184 k-points): 29 s on 4 vCPUs (AMD EPYC).", "Together these used 14 vCPU-minutes."]}}